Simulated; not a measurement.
{"formula": "Ti", "space_group": "P6_3/mmc", "property": "the elastic constants, and the bulk, shear and Young's moduli", "method": {"name": "small strains, starting from the crystal as relaxed in rev-vdW-DF2", "program": "VASP 6.6.1", "run_in": "rev-vdW-DF2", "as_run": ["VASP strained the relaxed crystal, in rev-vdW-DF2."], "in_general": "The cell is strained slightly along each independent direction, its atoms are relaxed, and the elastic constants are read from the stresses, in the ground state's own method and magnetic order. The moduli are Hill's means for a dense polycrystal at 0 K. They say how a perfect crystal gives at first, and nothing of when it yields or breaks. Our DFT code, VASP or ABINIT gives the forces and stresses, and our own scripts fit the constants to them. Outside our DFT code they also relax the atoms, and they correct VASP's stress for its cutoff."}, "notes": ["VASP strained the relaxed crystal, in rev-vdW-DF2."], "values": {"bulk_modulus_in_GPa": 117, "shear_modulus_in_GPa": 47, "Young's_modulus_in_GPa": 123}, "structure": {"cell": {"a": 2.913, "c": 4.612}, "sites": [["Ti", "2c", "1/3", "2/3", 0.25]], "relaxed_in": "rev-vdW-DF2", "starting_structure": "a measured one from the Crystallography Open Database"}, "notes_on_the_results": {"notes": ["Elastic constants in GPa (atoms relaxed under strains of about 2%, x along a and y in the plane of a and b): C₁₁ = 181, C₁₂ = 84.5, C₁₃ = 81.2, C₃₃ = 193, C₄₄ = 41.4.", "A polycrystal, by Hill's mean: bulk modulus 117 GPa, shear modulus 46.5 GPa, Young's modulus 123 GPa, Poisson's ratio 0.32."]}, "run_times": {"this_calculation": ["The learned potential PET-OMat, finite-difference Hessian to precondition DFT's relaxation, 4 runs (2 atoms): 1 to 10 s each on 4 vCPUs (Intel Xeon), summing to 21 s.", "VASP, rev-vdW-DF2 relaxation in a fixed cell for the elastic constants, 4 runs (2 atoms, 14,112 k-points): from 1.8 min (1 step) to 17 min (4 steps) on 16 vCPUs, summing to 33 min.", "Together these used 8.7 vCPU-hours."]}}